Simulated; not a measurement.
{"formula": "BaHo2CuO5", "space_group": "Pnma", "property": "lattice thermal conductivity", "of": {"temperature_K": 300}, "method": {"name": "the phonons' Boltzmann equation with three-phonon, four-phonon and isotope scattering but none by spins, and wave-like tunnelling between branches, on forces from r²SCAN", "program": "Our DFT code, phono3py 4.13 and FourPhonon 1.3, with our own scripts for the force constants", "known_error": "In our test of r²SCAN near 300 K on 44 crystals that are bonded in three dimensions, it lay typically 13% above single crystals' measured values and 50% above polycrystals', and one in ten was off by a factor of 2. None of those was a metal or a magnet, or held hydrogen."}, "notes": ["The conductivity is a mean over directions, for the perfect lattice as it is at 0 K, whether or not that survives to this temperature.", "The force constants were fitted to the forces in 20 randomly displaced supercells, with Born charges found by perturbation theory in our DFT code with PBEsol+U, on the crystal as relaxed in that, with a U of 7 eV on Cu.", "The strongest bonds set the cubic forces' share, which says little of a loosely held atom.", "The carriers' medians are weighted by the heat that each mode carries, and that of the free path needn't be the product of the other two. These medians follow whichever modes still carry the heat, so more scattering can raise them.", "Branches are counted from the lowest at each wavevector.", "The phonons' mesh has 147 wavevectors, and a listed mode's share of the heat is that of all its equivalent wavevectors together. The modes nearest Γ also stand for the longer waves that the mesh misses, so their shares, and those of the lowest frequencies, depend on the mesh.", "Tunnelling between branches is in the conductivity, and is left out of the shares of the heat and of the medians.", "The 4f levels of Ho, which scatter phonons and hold heat in a real crystal, are left out.", "An element's sites are numbered in the order in which the structure lists them.", "The heat capacity and the diffusivity too are the vibrations' alone.", "Wavevectors q are in the reciprocal axes of the conventional cell.", "Our tests of these vibrations against measurement had no crystal with a partly filled 4f shell in the core.", "The remaining notes are on the crystal's structure and ground state.", "Ho is calculated as trivalent, with its 4f electrons held in the core, so their moment and levels are left out. Its PAW file is pslibrary's, regenerated with an added f projector that was set by agreement with VASP.", "r²SCAN can choose the wrong magnetic order, or give one to a crystal that really has none."], "caution": "The crystal's structure or ground state is in some doubt; see the notes after the results.", "structure": {"cell": {"a": 12.1, "b": 5.634, "c": 7.106}, "sites": [["Ba", "4c", 0.0951, 0.25, 0.0695], ["Ho", "4c", 0.2121, 0.25, 0.6152], ["Ho", "4c", 0.4258, 0.25, 0.8973], ["Cu", "4c", 0.3392, 0.25, 0.2839], ["O", "4c", 0.3994, 0.25, 0.5827], ["O", "8d", 0.0676, 0.5062, 0.6638], ["O", "8d", 0.2277, 0.0041, 0.3561]], "relaxed_in": "r²SCAN", "starting_structure": "a measured one from the Crystallography Open Database"}, "values": {"conductivity_W_per_m_K": 4.5, "conductivity_by_axis_W_per_m_K": {"a": 4.4, "b": 5.0, "c": 4.0}, "isotopically_pure_conductivity_W_per_m_K": 4.5, "conductivity_in_100_nm_grains_W_per_m_K": 2.9, "conductivity_by_axis_within_one_100_nm_grain_W_per_m_K": {"a": 2.9, "b": 3.4, "c": 2.5}, "frequency_below_which_heat_is_carried_in_100_nm_grains_cm-1": {"50%": 60, "90%": 184}, "percent_of_heat_by_the_lowest_three_branches_in_100_nm_grains": 54, "lattice_thermal_diffusivity_mm2_per_s": 1.7, "isochoric_heat_capacity_MJ_per_m3_K": 2.58, "heat_carriers": {"median_free_path_nm": 57, "median_speed_km_per_s": 2.6, "median_lifetime_ps": 18, "percent_of_heat_capacity_that_carries_half_the_heat": 0.51}, "frequency_below_which_heat_is_carried_cm-1": {"50%": 50, "90%": 141}, "percent_of_heat_by_frequency_cm-1": {"0 to 25": 10, "25 to 50": 42, "50 to 75": 27, "75 to 100": 5, "100 to 125": 5, "125 to 150": 3, "150 to 175": 2, "175 to 200": 1, "200 to 225": 1, "over 225": 5}, "percent_of_heat_by_branch": {"1": 21, "2": 27, "3": 17, "4": 5, "5": 8, "6": 0, "7 to 108": 21}, "modes_that_carry_the_most_heat": [{"branch": 3, "at": "q = (0, 1/7, 0)", "equivalent_wavevectors": 2, "frequency_cm-1": 50, "speed_km_per_s": 5.6, "lifetime_ps": 28, "percent_of_heat": 4.9}, {"branch": 3, "at": "q = (0, 0, 1/7)", "equivalent_wavevectors": 2, "frequency_cm-1": 33, "speed_km_per_s": 4.8, "lifetime_ps": 45, "percent_of_heat": 4.1}, {"branch": 3, "at": "q = (0, 1/7, 1/7)", "equivalent_wavevectors": 4, "frequency_cm-1": 57, "speed_km_per_s": 5.0, "lifetime_ps": 18, "percent_of_heat": 4.0}, {"branch": 2, "at": "q = (1/3, 1/7, 1/7)", "equivalent_wavevectors": 8, "frequency_cm-1": 46, "speed_km_per_s": 2.9, "lifetime_ps": 24, "percent_of_heat": 3.4}, {"branch": 2, "at": "q = (1/3, 0, 0)", "equivalent_wavevectors": 2, "frequency_cm-1": 30, "speed_km_per_s": 3.1, "lifetime_ps": 49, "percent_of_heat": 3.0}, {"branch": 5, "at": "q = (1/3, 0, 1/7)", "equivalent_wavevectors": 4, "frequency_cm-1": 63, "speed_km_per_s": 4.2, "lifetime_ps": 18, "percent_of_heat": 3.0}, {"branch": 2, "at": "q = (0, 0, 1/7)", "equivalent_wavevectors": 2, "frequency_cm-1": 22, "speed_km_per_s": 3.3, "lifetime_ps": 70, "percent_of_heat": 3.0}, {"branch": 2, "at": "q = (1/3, 0, 1/7)", "equivalent_wavevectors": 4, "frequency_cm-1": 32, "speed_km_per_s": 2.8, "lifetime_ps": 37, "percent_of_heat": 2.9}], "heat_capacity_weighted_anharmonic_linewidth_percent_of_frequency": 2.1, "cubic_forces_at_classical_thermal_displacements_percent_of_harmonic": 15, "four_phonon_percent_of_heat_carrying_phonons_scattering": 5, "tunnelling_percent_of_conductivity": 10}, "ground_state": {"method": "r²SCAN", "program": "our DFT code", "energy_above_hull_meV_per_atom": 0, "magnetic_order_without_4f_moments": "antiferromagnetic"}, "notes_on_the_results": {"notes": ["The forces are those of the antiferromagnetic state that was calculated, at 0 K. Its spins then have less symmetry than the crystal, so the fit averages the force constants over their domains, and misses the harmonic forces by 0.4%. Heat that the spins carry is left out, and so is their scattering of phonons. That scattering would lower the lattice's part, above all where the spins are disordered. In our test at 300 K, MnF₂, MnO and MnTe, and NiO and Fe₂O₃ with a U, came out at 0.7 to 1.4 times their measured conductivities, but Cr₂O₃ at 3.4 times.", "The conductivity would be 5% higher without four-phonon scattering, and unchanged in the relaxation-time approximation.", "Our own correction for the longest sound waves, which phono3py's mesh samples poorly, gives 18% of the conductivity.", "The grains' walls are taken to scatter every phonon. The conductivity in grains includes 0.46 W/(m K) of tunnelling, which was calculated again with the walls' scattering added to the modes' widths. The values by axis within one grain include tunnelling.", "Tunnelling isn't calculated again for the mean values without four-phonon scattering and with one isotope of each element, but is held at 0.46 W/(m K).", "By the fitted force constants, the lowest optical mode at Γ is 65 cm⁻¹, moving the atoms mostly along c, with 57% of its kinetic energy on Ba and 34% on Ho (28% on Ho1); and the lowest mode of the waves that double the cell, at q = (1/2, 0, 0), is 36 cm⁻¹, moving the atoms mostly along b, with 54% of its kinetic energy on Ho (28% on Ho1 and 26% on Ho2), 23% on Ba and 12% on O. Under 40 cm⁻¹ the fit can be off by tens of cm⁻¹, and can hide a weak instability. A mode can be low because its atoms are heavy, so these shares needn't show which atom is held most loosely.", "A separate calculation of its harmonic spectrum, by frozen waves, found no imaginary mode at its own wavevectors.", "The remaining notes are on the crystal's structure and ground state.", "Without a U, the gap in r²SCAN of a compound with moments on an open d shell can be several times too narrow."]}, "run_times": {"this_property": ["Drawing of randomly displaced supercells: 6 s on 4 vCPUs (Intel Xeon).", "Our DFT code, r²SCAN single point, 24 runs (spin-polarised): from 2.2 min (288 atoms, 2 k-points) to 15 min (360 atoms, 4 k-points) on 16 vCPUs (Intel Xeon), summing to 2.1 h.", "Our DFT code, PBEsol+U single point, 3 runs (72 atoms, spin-polarised): from 3.6 min to 4.5 min (both of those: 16 k-points) on 16 vCPUs, summing to 12 min.", "Our DFT code, PBEsol+U search for the lowest filling of the orbitals (72 atoms, 4 k-points, spin-polarised, light settings): 56 s on 4 vCPUs (Intel Xeon).", "Our DFT code, PBEsol+U relaxation (72 atoms, 16 k-points, spin-polarised, 8 steps): 12 min on 16 vCPUs (AMD EPYC).", "Our DFT code, PBEsol+U single point with band energies (72 atoms, 48 k-points, bands at 56 k-points, spin-polarised): 7.2 min on 32 vCPUs (Intel Xeon).", "Our DFT code, PBEsol+U single point with band energies, 2 runs (72 atoms, 48 k-points, spin-polarised): 5.8 min (bands at 25 k-points) and 16 min (bands at 16 k-points) on 16 vCPUs (Intel Xeon).", "Our DFT code, PBEsol+U DFPT permittivity and Born charges with their ground state (72 atoms, 16 k-points, 128-point k-mesh for the field's response in a reduced basis, spin-polarised): 36 min on 32 vCPUs (Intel Xeon).", "phono3py and FourPhonon, phonon Boltzmann transport with three-phonon scattering and randomly sampled four-phonon processes, after a fit of force constants to given forces (36 atoms, 147 three-phonon q-points): 13 min on 16 vCPUs (Intel Xeon).", "Together these used 71 vCPU-hours."]}}